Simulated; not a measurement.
{"formula": "Sr4Hf3O10", "space_group": "I4/mmm", "property": "infrared spectrum", "method": {"name": "r²SCAN, from the harmonic vibrations at Γ and the Born charges", "program": "dft", "known_error": "In our tests of r²SCAN on 200 measured infrared and Raman lines of 41 crystals, half of the frequencies were within 1.6% and nine in ten within 7%, soft ones worst, but no intensity was compared with a measurement."}, "notes": ["By symmetry, the optical modes are 6A1g + B1g + 7Eg, seen in Raman spectra alone; 7A2u + 9Eu, seen in infrared spectra alone; and 2B2u, seen in neither.", "The lines are at their harmonic, transverse frequencies. Stability away from Γ wasn't calculated. Only some are described one by one, mostly the strongest. Intensities are areas, averaged over directions and for a mole of the formula as it's written. A relative one has the largest as 100, and is null where symmetry forbids the line. Brackets give the direction of the field that is absorbed. Only the main shares of the kinetic energy are given. A line with no motion named may still stretch bonds.", "The values leave out spin–orbit coupling.", "The remaining notes are on the crystal's structure and ground state.", "The gap in r²SCAN is typically 20 to 30% too narrow, by our tests."], "caution": "Some of these results are doubtful; see the notes after them.", "values": {"infrared_active_lines": 16, "strongest_line_cm-1": 597, "its_intensity_km_per_mol": 4878, "total_intensity_km_per_mol": 17908, "highest_polar_longitudinal_frequency_cm-1": 754, "lines": [{"frequency_cm-1": 29, "symmetry": "Eu (⊥ c)", "relative_intensity": 39, "raman_active": false, "kinetic_energy": "Sr 72%, O 23%"}, {"frequency_cm-1": 54, "symmetry": "Eu (⊥ c)", "relative_intensity": 19, "raman_active": false, "kinetic_energy": "Sr 49%, Hf 28%, O 23%"}, {"frequency_cm-1": 102, "symmetry": "A2u (∥ c)", "relative_intensity": 14, "raman_active": false, "kinetic_energy": "Sr 70%, O 16%"}, {"frequency_cm-1": 175, "symmetry": "Eu (⊥ c)", "relative_intensity": 10, "raman_active": false, "kinetic_energy": "O 76%, Hf 20%"}, {"frequency_cm-1": 195, "symmetry": "Eu (⊥ c)", "relative_intensity": 43, "raman_active": false, "kinetic_energy": "O 71%, Hf 26%"}, {"frequency_cm-1": 212, "symmetry": "Eu (⊥ c)", "relative_intensity": 26, "raman_active": false, "kinetic_energy": "O 80%"}, {"frequency_cm-1": 238, "symmetry": "A2u (∥ c)", "relative_intensity": 53, "raman_active": false, "kinetic_energy": "O 65%, Hf 32%"}, {"frequency_cm-1": 537, "symmetry": "A2u (∥ c)", "relative_intensity": 48, "raman_active": false, "kinetic_energy": "O 98%", "motion": "stretches Hf–O"}, {"frequency_cm-1": 597, "symmetry": "Eu (⊥ c)", "relative_intensity": 100, "raman_active": false, "kinetic_energy": "O 98%", "motion": "stretches Hf–O"}, {"frequency_cm-1": 776, "symmetry": "A1g", "relative_intensity": null, "raman_active": true, "kinetic_energy": "O 98%", "motion": "stretches Hf–O"}], "all_absorbing_lines_cm-1": [29, 54, 83, 102, 138, 150, 175, 183, 195, 212, 238, 393, 537, 590, 597, 729], "their_relative_intensities": [39, 19, 6, 14, 1, 0, 10, 3, 43, 26, 53, 0, 48, 3, 100, 3]}, "structure": {"cell": {"a": 4.112, "c": 29.123}, "sites": [["Sr", "4e", 0, 0, 0.2957], ["Sr", "4e", 0, 0, 0.4303], ["Hf", "2a", 0, 0, 0], ["Hf", "4e", 0, 0, 0.1424], ["O", "4c", 0, 0.5, 0], ["O", "4e", 0, 0, 0.0708], ["O", "4e", 0, 0, 0.2132], ["O", "8g", 0, 0.5, 0.1409]], "relaxed_in": "r²SCAN", "starting_structure": "a calculated one from the Materials Cloud three-dimensional crystals database, as copied in the data set Massive Atomic Diversity"}, "ground_state": {"method": "r²SCAN", "program": "dft", "energy_above_hull_meV_per_atom": 30, "magnetic_order": "none"}, "notes_on_the_results": {"notes": ["The Born charges, as means over directions and each element's atoms, are 2.50 for Sr, 5.55 for Hf and −2.67 for O.", "The polar mode at 29 cm⁻¹ is so soft that a small error in the forces would move it far.", "The remaining notes are on the crystal's structure and ground state.", "Another structure of this formula, one from the Materials Project in space group Cmce, lies 20 meV per atom below the crystal."]}, "run_times": {"this_property": ["r²SCAN DFPT Γ-point phonons, permittivity and Born charges with their ground state (17 atoms, 49 k-points, 128-point k-mesh for the field's response in a reduced basis): 11 min on 16 vCPUs (Intel Xeon).", "r²SCAN DFPT Γ-point phonons with their ground state (17 atoms, 243 k-points): 44 min on 16 vCPUs (Intel Xeon).", "Together these used 15 vCPU-hours."]}}